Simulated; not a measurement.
{"property": "core-level binding energies and their shifts (XPS)", "surface": "hydroxylated monoclinic HfO₂(-111), with 2.3 terminal OH and 2.3 bridging OH per nm²", "species": "Hacac (acetylacetone (enol)), after a reaction on the surface. It is split into C5H7O2 (bonded to the surface's Hf) and H (bonded to the surface's O). Within the adsorbate 1 O–H bond opened.", "structure_from": "r²SCAN+rVV10 in our DFT code relaxed it, after a search with a learned potential. That search was for the whole adsorbate and met this product on the way, so other products may lie lower, and the barrier to it wasn't calculated. In that functional it lies at -2.06 eV from the clean slab and the free adsorbate.", "series": ["Core levels of the products of the adsorption of the β-diketones on hydroxylated monoclinic HfO₂(-111), with 2.3 terminal OH and 2.3 bridging OH per nm², changing the end groups", "Core levels of the products of the adsorption of Hacac on hydroxylated crystalline oxides, changing the oxide", "Core levels of the products of the adsorption of Hacac on hydroxylated HfO₂, changing its form and face", "Core levels of the products of the adsorption of Hacac on the metals, nitrides and oxides that meet in selective deposition, changing the surface", "Core levels of the products of the adsorption of Hacac on monoclinic HfO₂(-111), changing how the surface is ended"], "slab": "The slab was cut from the bulk crystal, with 3 trilayers, of which the lowest is held. Water was split on it, at places that were sought with the learned potential PET-MAD and ranked in r²SCAN+rVV10. Its back has the same ending, which is held too. Here its cell has 20 H, 80 O, 36 Hf and 5 C in all, on 1.31 nm², which makes 0.76 of the added species per nm². A terminal OH can lean over to bridge two Hf at almost no change of energy, so an adsorbate can move it. On the like face of ZrO₂ every OH is bridging.", "definition": "A binding energy is the energy that takes one electron out of that atom's core shell, with the other electrons relaxed and the nuclei held, as in the main line of an X-ray photoelectron spectrum (XPS). It counts from the clean face's vacuum level, with the substrate's own lines held where they are on the clean face, as spectra are aligned in practice. A measured spectrum counts from the sample's Fermi level, and so lies several eV lower, so it's the distances between the lines here, the substrate's included, that compare with one. A shift is this line less the other, so that a positive one is a higher binding energy. Its initial-state part is the change in the depth of the shell's Kohn–Sham level without a hole, and its final-state part is the rest, which is negative where the hole is better screened. Satellites, multiplets and vibrations are left out.", "method": "Plane-wave PAW DFT in VASP 6.6.1, in r²SCAN, HSE06 and PBEsol, all on that one structure, with a cutoff of 450 eV, real-space projectors, Gaussian smearing of 0.05 eV, the Γ point, and the Coulomb kernel cut off across the vacuum. The PAW files are H, O, Hf_sv_GW and C. Each energy is the difference of two self-consistent total energies, with and without the hole (ΔSCF). The hole is spherical and has no spin, and the rest of the core is frozen. The runs have no spin. The electron leaves the slab. Our own classical correction turns the thin slab, with a hole in every cell, into a thick solid with one hole. It treats the hole as a charge in a layered dielectric (after Komsa and Pasquarello, Phys. Rev. Lett. 110, 095505, 2013), whose permittivity is the slab's own answer to a field in r²SCAN. With a hole the bands' fillings are held, with few or no empty bands, so VASP's warnings of too few bands and of their order are expected. The energy is minimised until a step gains under 3 meV, or for at most 16 steps (twice, if those still gain over 30), in PBEsol from the ground state's orbitals, and then in each other functional from the last one's. That aims at the state which grows out of the ground state, though where the hole pulls an empty level down, electrons can drift into it. Charges are Bader's, from critic2, and count the hole's own. They're only a rough guide to a shift, since a hole makes its atom's basin swell, and the border between two atoms of one element moves easily. So a species' gain of Bader electrons overstates what the hole draws from the slab, most of all where its atom is bonded to the surface. A bond here is a distance within about 0.4 Å of the sum of two covalent radii.", "scale": "The calculation gives only differences, so each functional is made to match one measured line of each element, which no shift depends on: O 1s at 539.9 eV in H2O gas (as given by Ozaki et al., 2016); C 1s at 290.84 eV in CH4 gas (as given by Wang and Chong, 2025); Hf 4f7/2 at 14.2 eV from the Fermi level in hafnium (as given by the X-Ray Data Booklet), with HSE06 made to match r²SCAN on HfCl4 gas instead. ", "known_errors": "Our lab check was on OH, water and small molecules on oxides, half of them on TiO₂. r²SCAN missed 14 measured shifts between two lines of one element in one sample by 0.30 eV on average, or 11% of their mean size (HSE06 by 0.31 eV and PBEsol by 0.29 eV), and by 1.1 at most, and had the right sign in 14 of the 14 of 0.2 eV or more. It missed 4 distances between lines of unlike elements by 0.34 eV on average, or 0.16% (HSE06 by 0.26 eV and PBEsol by 0.53 eV), and by 0.5 at most. That met our own marks. It had no case like this one, with such a species on this sort of substrate, so these values' errors may be larger. A transition metal's own line in a compound is less sure: r²SCAN missed 6 measured shifts of Ti, Cr, Fe and Co between gases by 0.45 eV on average, or 18% (HSE06 by 0.30 eV). The scale of Hf is set in a metallic crystal, and carries over to other materials less well. On such scales r²SCAN's binding energies of gases were off from measurements by -0.1 to +0.1 eV for Sn, -1.2 to -0.3 eV for Ti, -1.1 to -0.3 eV for Cr, +0.3 to +0.4 eV for Fe and +0.2 to +0.9 eV for Co (at most 0.3%), and no other element was tested. A distance between such a line and another element's has that error too, and shifts between like compounds should be surer. On the molecules by which we chose the PAW files, r²SCAN's shifts differed on average from those of all-electron PySCF, whose whole core relaxes, by 0.03 eV for O (2%; 8 molecules; 0.05 eV in the final-state part alone), 0.05 eV for C (1%; 10 molecules; 0.03 eV in the final-state part alone) and 0.04 eV for Hf (2%; 3 molecules; 0.25 eV in the final-state part alone). In tests on a few insulators and semiconductors, a line moved by 0.03 eV on average and 0.16 at most with the holes twice as far apart, at the same coverage (21 holes, in PBEsol); by 0.03 eV on average and 0.10 at most with a thicker slab (9 holes, in PBEsol); by 0.01 eV on average and 0.08 at most with a finer k-mesh (15 holes, in PBEsol); by 0.03 eV on average and 0.13 at most with a cutoff of 600 eV and exact projectors (9 holes, in r²SCAN). Between our thin slabs of one compound, the distance of the substrate's own lines from each other varies by up to about 0.4 eV (0.7 in SrTiO₃). No shift of a surface species from a free molecule was checked against measurements, and such a one also has the error of the face's vacuum level. The lines are for this coverage, and include the field of the species in the other cells. In three PBEsol tests outside metals, a quarter of the coverage moved a line by 0.14 to 0.37 eV, or 14 to 27% of the species' change to the vacuum level. A line also depends on its structure: bonds 0.02 Å shorter moved one molecule's Hf 4f by 0.22 eV.", "substrate": {"about": "Its own lines are of a hole on one atom near the clean slab's middle, which is only 5 Å under its outermost atoms, moved by their initial-state shifts to the mean of that element's atoms there.", "binding_energy_eV": {"Hf 4f7/2": {"r²SCAN": 21.33, "HSE06": 21.31, "PBEsol": 20.97}, "O 1s": {"r²SCAN": 535.2, "HSE06": 535.2, "PBEsol": 535.35}}, "standard_deviation_of_those_atoms'_levels_in_r²SCAN_eV": {"Hf": 0.05, "O": 0.21}, "electronic_permittivity_in_the_slab's_middle_in_r²SCAN": 4.5, "change_of_the_vacuum_level_from_the_clean_face's_in_r²SCAN_eV": -0.74}, "lines": [{"line": "O 1s", "atom": "O1", "which_is": "O in C5H7O2, bonded to C, and to Hf of the surface", "atoms_like_it_with_itself": 2, "bond_lengths_ang": {"C": [1.28], "surface Hf": [2.23]}, "hydrogen_bonds": ["accepted from O, 1.72 Å from the H"], "height_over_the_clean_face's_outermost_heavy_atom_ang": 0.4, "binding_energy_eV": {"r²SCAN": 536.76, "HSE06": 536.7, "PBEsol": 536.81}, "shifts": [{"from": "the substrate's own line", "eV": {"r²SCAN": 1.55, "HSE06": 1.51, "PBEsol": 1.46}, "initial-state_part_in_r²SCAN_eV": 0.77, "final-state_part_in_r²SCAN_eV": 0.78}, {"from": "free Hacac's O bonded to C", "eV": {"r²SCAN": -0.46, "HSE06": -0.49, "PBEsol": -0.52}, "initial-state_part_in_r²SCAN_eV": 0.83, "final-state_part_in_r²SCAN_eV": -1.29}], "in_r²SCAN": {"bader_charge_without_and_with_the_hole_e": [-1.27, -0.76], "species'_gain_of_bader_electrons_with_the_hole": 0.18, "range_of_the_like_atoms'_initial-state_shifts_from_this_one_eV": [0.0, 0.16], "correction_for_the_hole's_images_already_included_eV": 2.67}}, {"line": "C 1s", "atom": "C2", "which_is": "C in C5H7O2, bonded to O and 2 C", "atoms_like_it_with_itself": 2, "bond_lengths_ang": {"O": [1.28], "C": [1.4, 1.5]}, "height_over_the_clean_face's_outermost_heavy_atom_ang": 1.4, "doubt": "Its energy was slow to settle, probably as electrons drifted into a level that the hole pulls down. So every functional's value may include some or all of that transfer, and a measured line may be split, or lie higher. ", "binding_energy_eV": {"r²SCAN": 292.25, "HSE06": 292.46, "PBEsol": 292.17}, "shifts": [{"from": "free Hacac's C bonded to O and 2 C (the mean of 2 such atoms, at 292.87 eV in r²SCAN)", "eV": {"r²SCAN": -0.62, "HSE06": -0.59, "PBEsol": -0.68}, "initial-state_part_in_r²SCAN_eV": 0.8, "final-state_part_in_r²SCAN_eV": -1.42}], "in_r²SCAN": {"bader_charge_without_and_with_the_hole_e": [0.76, -0.37], "species'_gain_of_bader_electrons_with_the_hole": 0.2, "range_of_the_like_atoms'_initial-state_shifts_from_this_one_eV": [0.0, 0.07], "correction_for_the_hole's_images_already_included_eV": 2.76}}, {"line": "C 1s", "atom": "C3", "which_is": "C in C5H7O2, bonded to H and 2 C", "atoms_like_it_with_itself": 1, "bond_lengths_ang": {"H": [1.08], "C": [1.4, 1.41]}, "height_over_the_clean_face's_outermost_heavy_atom_ang": 2.0, "binding_energy_eV": {"r²SCAN": 289.52, "HSE06": 289.54, "PBEsol": 289.58}, "shifts": [{"from": "free Hacac's C bonded to H and 2 C", "eV": {"r²SCAN": -0.62, "HSE06": -0.62, "PBEsol": -0.66}, "initial-state_part_in_r²SCAN_eV": 0.62, "final-state_part_in_r²SCAN_eV": -1.24}], "in_r²SCAN": {"bader_charge_without_and_with_the_hole_e": [0.05, -1.22], "species'_gain_of_bader_electrons_with_the_hole": 0.15, "correction_for_the_hole's_images_already_included_eV": 2.81}}, {"line": "C 1s", "atom": "C4", "which_is": "C in C5H7O2, bonded to 3 H and C", "atoms_like_it_with_itself": 2, "bond_lengths_ang": {"H": [1.09, 1.09, 1.1], "C": [1.5]}, "height_over_the_clean_face's_outermost_heavy_atom_ang": 2.2, "binding_energy_eV": {"r²SCAN": 290.36, "HSE06": 290.42, "PBEsol": 290.32}, "shifts": [{"from": "free Hacac's C bonded to 3 H and C (the mean of 2 such atoms, at 291.05 eV in r²SCAN, which lie from 290.88 to 291.21)", "eV": {"r²SCAN": -0.68, "HSE06": -0.67, "PBEsol": -0.72}, "initial-state_part_in_r²SCAN_eV": 0.44, "final-state_part_in_r²SCAN_eV": -1.12}], "in_r²SCAN": {"bader_charge_without_and_with_the_hole_e": [-0.04, -1.13], "species'_gain_of_bader_electrons_with_the_hole": 0.12, "range_of_the_like_atoms'_initial-state_shifts_from_this_one_eV": [0.0, 0.13], "correction_for_the_hole's_images_already_included_eV": 2.88}}, {"line": "Hf 4f7/2", "atom": "Hf5", "which_is": "surface Hf bonded to 6 O, and to O of the species", "atoms_like_it_with_itself": 2, "bond_lengths_ang": {"O": [2.06, 2.08, 2.13, 2.17, 2.18, 2.28], "species O": [2.23]}, "height_over_the_clean_face's_outermost_heavy_atom_ang": -1.8, "binding_energy_eV": {"r²SCAN": 21.45, "HSE06": 21.43, "PBEsol": 21.09}, "shifts": [{"from": "the substrate's own line", "eV": {"r²SCAN": 0.12, "HSE06": 0.13, "PBEsol": 0.12}, "initial-state_part_in_r²SCAN_eV": 0.07, "final-state_part_in_r²SCAN_eV": 0.05}], "in_r²SCAN": {"bader_charge_without_and_with_the_hole_e": [2.67, 2.82], "correction_for_the_hole's_images_already_included_eV": 2.35}}, {"line": "O 1s", "atom": "O6", "which_is": "surface O bonded to 2 H and Hf", "atoms_like_it_with_itself": 1, "bond_lengths_ang": {"H": [0.99, 0.99], "Hf": [2.27]}, "hydrogen_bonds": ["donated to O, 1.80 Å from the H", "donated to O, 1.72 Å from the H"], "height_over_the_clean_face's_outermost_heavy_atom_ang": 0.1, "binding_energy_eV": {"r²SCAN": 538.26, "HSE06": 538.28, "PBEsol": 538.15}, "shifts": [{"from": "the substrate's own line", "eV": {"r²SCAN": 3.06, "HSE06": 3.09, "PBEsol": 2.8}, "initial-state_part_in_r²SCAN_eV": 1.36, "final-state_part_in_r²SCAN_eV": 1.7}], "in_r²SCAN": {"bader_charge_without_and_with_the_hole_e": [-1.34, -0.87], "correction_for_the_hole's_images_already_included_eV": 2.53}}], "agreement_of_the_functionals": {"shifts_whose_sign_they_agree_on": 7, "shifts_whose_sign_they_disagree_on": 0, "their_mean_span": "0.09 eV, or 9% of the shifts' mean size"}, "clean_face's_top_atoms'_binding_energies_in_r²SCAN_eV": ["O bonded to H and Hf, 0.0 Å deep: 535.96", "Hf bonded to 7 O, 1.9 Å deep: 21.28", "Hf bonded to 7 O, 2.2 Å deep: 21.59", "O bonded to H and 2 Hf, 0.6 Å deep: 536.22", "O bonded to 3 Hf, 1.3 Å deep: 534.75", "O bonded to 3 Hf, 1.2 Å deep: 535.15", "Hf bonded to 6 O, 1.9 Å deep: 21.52", "O bonded to 4 Hf, 2.8 Å deep: 535.51", "O bonded to 3 Hf, 2.0 Å deep: 534.75", "O bonded to 3 Hf, 1.7 Å deep: 535.11", "O bonded to 3 Hf, 3.2 Å deep: 535.19"], "structure": {"about": "In Å, with z along the outward normal. The atoms with lines are numbered, and the rest of the species and the slab's nearest atoms follow.", "cell_ang": [[11.87, 0.0, 0.0], [-4.945, 11.033, 0.0], [0.0, 0.0, 24.0]], "atoms": ["O1 0.00 0.00 0.00", "C2 -0.72 0.07 1.05", "C3 -1.46 -0.98 1.60", "C4 -2.53 -3.21 1.87", "Hf5 -0.50 0.31 -2.15", "O6 2.24 -1.48 -0.23", "C -1.56 -2.31 1.16", "O -0.90 -2.85 0.22", "C -0.70 1.40 1.76", "H -2.06 -4.17 2.08", "H -3.38 -3.41 1.21", "H -2.91 -2.78 2.80", "H -2.05 -0.74 2.47", "H -1.57 1.55 2.40", "H 0.20 1.44 2.38", "H -0.60 2.19 1.02", "H 1.93 -2.42 -0.30", "H 1.41 -0.99 -0.01", "O -0.43 0.09 -4.20", "O -1.79 -1.23 -1.62", "H -2.52 2.05 0.20", "O 1.56 0.84 -2.12", "Hf -0.69 -3.08 -1.91", "O -0.95 2.37 -1.66", "O 0.62 -1.55 -2.32", "Hf 2.61 -0.97 -2.41", "H -3.09 -5.37 0.10", "O -2.57 0.77 -2.99", "O -3.93 -5.27 -0.35", "H 0.94 -4.48 -0.23", "O 1.17 -3.91 -0.97", "O 4.60 -1.34 -1.70", "O -1.59 -5.08 -1.69", "O -3.31 2.09 -0.34", "O 3.03 -2.95 -3.00", "O -5.24 -7.56 -0.99", "Hf -2.21 0.88 -5.07", "Hf -3.55 -1.24 -2.60", "Hf -3.01 2.69 -2.28"]}, "run_times": ["the ground state of a slab in VASP, in PBEsol and then r²SCAN and then HSE06, with its answer to a field (141 atoms): 4,493 s on 16 vCPUs (Intel Xeon).", "a core hole of a slab in VASP, in PBEsol and then r²SCAN and then HSE06, 6 runs (141 atoms): 1,905 to 3,526 s each on 16 vCPUs (AMD EPYC, Intel Xeon)."]}